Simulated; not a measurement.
{"formula": "MnAg4Au3", "space_group": "C2/m", "property": "orbital make-up of the electronic states", "method": {"name": "r²SCAN, with Löwdin's projections of the states", "program": "our DFT code", "known_error": "In our tests on 61 crystals, our DFT code and VASP agreed within 0.05 eV on a centre and 1 point on a share nine times in ten, but another choice of orbitals often changes a share by 10 to 60% of itself, and typically moves a centre by 0.1 eV, or by 0.3 for an early metal's d and 0.7 for a metal's p."}, "notes": ["Our DFT code projects the states on free atoms' orbitals, made orthogonal by Löwdin's method, and our own script averages over energy, so counts and shares are approximate.", "A shell's centre is the mean energy of the middle 80% of its filled states, over all its element's atoms, and its marks are the means around their 10% and 90% points. Its count includes its share of the bonds, so a formally empty shell has one too.", "Energies are from the Fermi level, and states are counted down to −12 eV. A shell may have gaps between its marks, so its centre is a mean and needn't be a level. Weight in a distant band can pull a mark far out, and the centre too.", "Densities of states are of both spins, and are converged to about 5%, except beside narrow peaks and in dips. Those at the Fermi level are averaged over about 0.1 eV, so beside a steep edge they take in its tail.", "These states are calculated without spin–orbit coupling, which would split Au 5d.", "The remaining notes are on the crystal's structure and ground state.", "r²SCAN can give a metal moments that are too large, or that the real one lacks, and can choose the wrong order."], "caution": "Some of these results are doubtful; see the notes after them.", "values": {"filled_shells": {"Mn 3d": {"electrons_per_atom": 5.4, "centre_eV": -3.77, "lower_mark_eV": -5.5, "upper_mark_eV": -2.2}, "Ag 4d": {"electrons_per_atom": 9.9, "centre_eV": -4.83, "lower_mark_eV": -6.3, "upper_mark_eV": -3.2}, "Au 5d": {"electrons_per_atom": 9.8, "centre_eV": -4.46, "lower_mark_eV": -6.3, "upper_mark_eV": -2.7}}, "states_at_the_fermi_level_per_eV_per_atom": 0.35, "mean_states_per_eV_per_atom_in_ranges_from_the_fermi_level": {"−1.5 to 0 eV": 0.28, "−0.3 to 0 eV": 0.33, "0 to 0.3 eV": 0.34, "0 to 1.5 eV": 0.38}, "shares_at_the_fermi_level_percent": {"Mn 3d": 18, "Au 5d": 10, "Ag 4d": 6, "the rest": 66}, "states_at_the_fermi_level_per_eV_per_atom_of_its_element": {"Mn 3d": 0.48, "Ag 4d": 0.043, "Au 5d": 0.09}}, "structure": {"cell": {"a": 19.766, "b": 2.906, "c": 4.945, "beta": 104.66}, "sites": [["Mn", "2a", 0, 0, 0], ["Ag", "4i", 0.1243, 0, 0.7866], ["Ag", "4i", 0.3772, 0, 0.7188], ["Au", "2d", 0, 0.5, 0.5], ["Au", "4i", 0.2497, 0, 0.2506]], "relaxed_in": "r²SCAN", "starting_structure": "a calculated one from the Alexandria database"}, "ground_state": {"method": "r²SCAN", "program": "our DFT code", "energy_above_hull_meV_per_atom": 85, "magnetic_order": "antiferromagnetic"}, "notes_on_the_results": {"notes": ["Within 1.5 eV of the Fermi level the density of states, per eV and atom and averaged over about 0.1 eV, is highest (0.51) at the upper end of that range. Within 1.5 eV of the Fermi level it is lowest (0.24) at −1.40 eV.", "The rest of the states lies in shells that aren't named, such as most elements' outer s, or in no orbital, as between the atoms. At the Fermi level it is so large that the named shells are a poor description. Most metals' empty p shells aren't projected on, so their neighbours' counts and shares take in part of that weight.", "The remaining notes are on the crystal's structure and ground state.", "In its magnetic order, a distortion strains the crystal by up to 0.2%, which is averaged out in the structure that is given."]}, "run_times": {"this_property": ["Our DFT code, r²SCAN single point with density of states (16 atoms, 192 k-points, 1,176-point k-mesh for the density of states, spin-polarised): 4.5 min on 16 vCPUs (AMD EPYC)."]}}